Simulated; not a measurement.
{"reaction": "InMe2(iBu) → InMe2 + iBu", "what": "Loss of iBu from isobutyldimethylindium as a radical, in the gas", "ligands": {"Me": "methyl", "iBu": "isobutyl"}, "about": "Each species is calculated as one uncharged molecule in vacuum, in its lowest form found, whatever its form in a real solid, liquid or vapour. Molecules are chosen to fill series, and some have never been made.", "series": ["Loss of iBu from MMe2(iBu) as a radical, in the gas", "Loss of X from InMe2X as a radical, in the gas", "Loss of iBu from In(iBu)Z2 as a radical, in the gas"], "method": {"program": "The DFT code, in Gaussian basis sets, with all electrons and scalar relativity (X2C).", "structures": "Shapes, conformers and spins were searched with the learned potential OrbMol-v2. The lowest few of each spin were then relaxed in PBE0-D3(BJ), which also gave the harmonic vibrations. That used x2c-TZVPPall on C and H, and the energies' basis on other atoms.", "energies": "Single points on those structures, each with a search for lower electronic states, in x2c-TZVPPall (quadruple zeta from K on) with added diffuse functions, and with no counterpoise correction. Open shells are unrestricted, and so is a singlet where that lowers it. Each species has the spin that is lowest in ωB97M-V, which is the main method. ωB97M(2) is a double hybrid.", "CCSD(T)": "On restricted Hartree–Fock orbitals, in x2c-TZVPPall, plus MP2's change on going to x2c-QZVPPall with added diffuse functions. Hf to Hg instead have cc-pwCVTZ-PP and cc-pwCVQZ-PP, with core potentials. The valence is correlated, with any shells just under it, and the rest is frozen. It isn't extrapolated to a complete basis.", "thermal_terms": "An ideal gas at 1 bar, of rigid rotors with PBE0-D3(BJ)'s unscaled harmonic vibrations. The entropy of modes under about 100 cm⁻¹ is damped by Grimme's formula. Only one conformer counts, so entropies and free energies of floppy molecules are rough. All the methods share these terms, and the spin–orbit shift.", "charges_and_bond_orders": "Intrinsic charges and spin populations come from the DFT code's own form of intrinsic atomic orbitals, and bond orders are Wiberg–Mayer indices in similar orbitals.", "spin_orbit_coupling": "Its shift is that of self-consistent two-component PBE0, in a triple-zeta basis with spin–orbit core potentials on heavy atoms. A light degenerate radical has its first-order lowering instead, and a free F, Cl or Br atom has its hydride's shift plus that lowering (an atom's from the DFT code's built-in PBE atom)."}, "check_against_measurements": "This reaction counts as unchecked, as the check had too few cases like it. On 36 measured main-group bond enthalpies (nearly all to H, halogens or alkyls, and none of them to Ga or In), ωB97M-V is off by a mean of 10 kJ/mol (3.1%), and passes the marks that were set beforehand.", "check_of_the_search": "Of 139 random reactions that were searched again, with 2.5 times the effort and other random starts, 0 of 263 species and 2 of 32 saddles came out over 4 kJ/mol lower. The largest fall in a barrier was 41 kJ/mol (13%). The reaction enthalpies moved by a mean of 0.1 kJ/mol (0.04%). That leaves out 1 whose repeat hadn't ended.", "products_less_reactants": {"enthalpy_at_298_K_kJ_per_mol": {"ωB97M-V": 256.5, "PBE0-D3(BJ)": 241.1, "r²SCAN-D4": 224.0, "ωB97M(2)": 258.7, "CCSD(T)": 256.7}, "agreement": "The 5 values agree on its sign. They span 35 kJ/mol, or 13% of ωB97M-V's.", "its_parts_kJ_per_mol": {"ωB97M-V electronic energy": 268.6, "spin–orbit shift": 0.0, "PBE0-D3(BJ) zero-point energy": -14.2, "heating to 298 K": 2.1}, "PBE0-D3(BJ)_entropy_at_298_K_J_per_mol_K": 188, "ωB97M-V_Gibbs_energy_at_1_bar_kJ_per_mol": {"298 K": 201, "500 K": 160, "700 K": 120}, "D3(BJ)_dispersion's_part_of_PBE0's_value_kJ_per_mol": 12.9}, "the_broken_bond_in_PBE0-D3(BJ)": {"ligand": "iBu", "distances_Å": {"In–C": 2.18}, "bond_order": 0.83, "relaxed_force_constant_N_per_m": 173, "ligand's_intrinsic_charge_e": -0.29, "ligand's_Bader_charge_e": -0.38, "electronic_energy_to_part_the_unrelaxed_fragments_kJ_per_mol": 289, "their_relaxation_afterwards_kJ_per_mol": {"the rest": -1, "the ligand": -35}}, "ceilings_on_the_rate": {"method": "A rough ceiling, as no path was searched: the equilibrium constant, times the rate at which the two products would rejoin if every collision of hard spheres 5 Å across did so, and at most kT/h. A barrier to rejoining, a change of spin or the need to line up makes the real rate lower, perhaps by powers of ten. It's the forward rate alone, in the high-pressure limit, so a small molecule at a reactor's pressure can be far slower, and a surface far faster. The rates aren't checked against measurements, and an error of 10 kJ/mol changes one 8-fold at 300 °C. The methods share their entropies, whose error can be tenfold too, and isn't in the spread.", "200 °C": {"log10_of_the_rate_per_s": {"ωB97M-V": -8.5, "PBE0-D3(BJ)": -6.8, "r²SCAN-D4": -4.9, "ωB97M(2)": -8.7, "CCSD(T)": -8.5}, "spread_across_methods_in_powers_of_ten": 3.8, "in_ωB97M-V": {"set_by": "the products' parting", "ΔH_kJ_per_mol": 256, "log10_of_the_prefactor_of_exp(−ΔH/RT)_per_s": 19.7}}, "300 °C": {"log10_of_the_rate_per_s": {"ωB97M-V": -3.5, "PBE0-D3(BJ)": -2.1, "r²SCAN-D4": -0.6, "ωB97M(2)": -3.7, "CCSD(T)": -3.5}, "spread_across_methods_in_powers_of_ten": 3.2, "in_ωB97M-V": {"set_by": "the products' parting", "ΔH_kJ_per_mol": 255, "log10_of_the_prefactor_of_exp(−ΔH/RT)_per_s": 19.7}}, "400 °C": {"log10_of_the_rate_per_s": {"ωB97M-V": 0.0, "PBE0-D3(BJ)": 1.2, "r²SCAN-D4": 2.5, "ωB97M(2)": -0.2, "CCSD(T)": 0.0}, "spread_across_methods_in_powers_of_ten": 2.7, "in_ωB97M-V": {"set_by": "the products' parting", "ΔH_kJ_per_mol": 254, "log10_of_the_prefactor_of_exp(−ΔH/RT)_per_s": 19.7}}}, "species": [{"species": "InMe2(iBu)", "name": "isobutyldimethylindium", "formula": "C6H15In", "spin": "singlet", "starts_relaxed": {"by the learned potential": 32, "by DFT, until clearly higher": 3}, "in_PBE0-D3(BJ)": {"bonds_to_the_centre": [{"ligand": "Me", "count": 2, "distances_Å": {"In–C": 2.168}, "bond_order": 0.85, "relaxed_force_constant_N_per_m": 183, "ligand's_intrinsic_charge_e": -0.33}, {"ligand": "iBu", "count": 1, "distances_Å": {"In–C": 2.18}, "bond_order": 0.83, "relaxed_force_constant_N_per_m": 173, "ligand's_intrinsic_charge_e": -0.29}], "angles_degrees": {"C–In–C": [118, 124]}, "centre's_charge_e": {"intrinsic": 0.95, "Bader": 1.22}, "dipole_moment_D": 0.4, "highest_filled_level_eV": -6.64, "orbital_gap_eV": 5.82, "zero_point_energy_kJ_per_mol": 501.7, "entropy_at_298_K_J_per_mol_K": 465, "strongest_harmonic_infrared_bands_[cm⁻¹,km/mol]": [[500, 48], [732, 78], [3029, 77], [3101, 82], [3114, 62]], "atoms_Å": "In 0.000 0.000 0.000; C 1.178 1.266 -1.307; H 0.679 2.232 -1.420; H 2.162 1.455 -0.876; H 1.300 0.828 -2.297; C 0.035 0.429 2.124; H 0.772 -0.219 2.606; H 0.320 1.464 2.311; H -0.932 0.234 2.590; C -1.334 -3.107 1.127; C -2.069 -2.417 -0.013; C -3.182 -1.528 0.520; C -1.114 -1.639 -0.909; H -2.013 -3.716 1.729; H -0.543 -3.759 0.751; H -0.874 -2.370 1.794; H -2.542 -3.203 -0.619; H -2.774 -0.743 1.166; H -3.902 -2.098 1.112; H -3.726 -1.043 -0.294; H -0.360 -2.307 -1.340; H -1.649 -1.208 -1.762"}}, {"species": "InMe2", "name": "dimethylindium", "formula": "C2H6In", "spin": "doublet", "⟨S²⟩_in_ωB97M-V": 0.754, "starts_relaxed": {"by the learned potential": 16, "by DFT, until clearly higher": 1}, "in_PBE0-D3(BJ)": {"bonds_to_the_centre": [{"ligand": "Me", "count": 2, "distances_Å": {"In–C": 2.196}, "bond_order": 0.87, "relaxed_force_constant_N_per_m": 154, "ligand's_intrinsic_charge_e": -0.31}], "angles_degrees": {"C–In–C": [118]}, "centre's_charge_e": {"intrinsic": 0.63, "Bader": 0.77}, "centre's_intrinsic_spin_population": 0.71, "dipole_moment_D": 0.25, "highest_filled_level_eV": -4.88, "orbital_gap_eV": 2.68, "zero_point_energy_kJ_per_mol": 181.3, "entropy_at_298_K_J_per_mol_K": 340, "strongest_harmonic_infrared_bands_[cm⁻¹,km/mol]": [[467, 48], [718, 47], [3043, 39], [3134, 24], [3164, 14]], "atoms_Å": "In 0.000 0.000 0.000; C 1.225 0.946 -1.559; H 1.843 1.720 -1.097; H 1.878 0.186 -1.992; H 0.613 1.384 -2.345; C 0.968 -0.555 1.892; H 0.259 -0.539 2.718; H 1.372 -1.564 1.794; H 1.788 0.138 2.093"}}, {"species": "iBu", "name": "isobutyl radical", "formula": "C4H9", "smiles": "[CH2]C(C)C", "spin": "doublet", "⟨S²⟩_in_ωB97M-V": 0.753}], "run_times": ["search over shapes, conformers and spins, with the learned potential OrbMol-v2, 3 runs (9 to 22 atoms): 23 to 242 s each on 4 vCPUs (AMD EPYC).", "PBE0-D3(BJ) relaxations and vibrations, in the DFT code (22 atoms): 390 s on 8 vCPUs (AMD EPYC).", "single points in four functionals, with PBE0's charges and bond orders, in the DFT code (22 atoms): 135 s on 8 vCPUs (AMD EPYC).", "PBE0-D3(BJ) relaxations and vibrations, in the DFT code, 2 runs (9 to 13 atoms): 43 to 76 s each on 4 vCPUs (AMD EPYC).", "single points in four functionals, with PBE0's charges and bond orders, in the DFT code, 2 runs (9 to 13 atoms): 35 to 70 s each on 4 vCPUs (AMD EPYC).", "PBE0 single points without and with spin–orbit coupling, in the DFT code (22 atoms): 16 s on 8 vCPUs (AMD EPYC).", "CCSD(T) in a triple-zeta basis, and MP2 in a quadruple-zeta one, in the DFT code (22 atoms): 303 s on 32 vCPUs (AMD EPYC).", "PBE0 single points without and with spin–orbit coupling, in the DFT code, 2 runs (9 to 13 atoms): 22 to 27 s each on 4 vCPUs (AMD EPYC).", "CCSD(T) in a triple-zeta basis, and MP2 in a quadruple-zeta one, in the DFT code, 2 runs (9 to 13 atoms): 49 to 80 s each on 8 vCPUs (AMD EPYC).", "PBE0-D3(BJ) single points of the two unrelaxed fragments, in the DFT code (9 atoms): 11 s on 8 vCPUs (AMD EPYC)."]}